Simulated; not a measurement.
{"formula": "Rh2AuZn3", "space_group": "Cmmm", "property": "relaxed structure and formation energy", "method": {"name": "r²SCAN", "program": "dft", "known_error": "On alloys and other crystals with few anions or none in our tests, it missed measured formation enthalpies by 0.05 eV per atom and volumes by 1.5% on average. Its competing phases and elements may have used any of our builds. Put on one zero, their energies agreed within 0.13 meV per atom in nine of ten, but about one magnetic run in fifty ended in another state."}, "notes": ["A learned potential took the relaxation's first steps, and DFT finished it. No distortion of lower symmetry was looked for, except any that an order of spins or orbitals brings, so the crystal may be unstable against one.", "The values with spin–orbit coupling rest on a further run, with no atom moved. All the others leave it out.", "The hull is built from a list of measured and predicted phases of these elements, in the same method. Most of those were relaxed by a learned potential and then loosely by DFT, which in a few left the potential's cell as it was.", "In our tests the cohesive energies of 22 transition metals missed by 0.4 eV per atom on average, and a compound carries its elements' errors in proportion.", "The states at the Fermi level are averaged over about 0.1 eV.", "A label such as Zn1 counts that element's sites, in the structure's order.", "The formation energy is relative to fcc Rh, fcc Au and hcp Zn."], "caution": "Some of these results are doubtful; see the notes after them.", "structure": {"cell": {"a": 4.2, "b": 12.633, "c": 3.153}, "sites": [["Rh", "4i", 0, 0.3384, 0], ["Au", "2a", 0, 0, 0], ["Zn", "2c", 0.5, 0, 0.5], ["Zn", "4j", 0, 0.1761, 0.5]], "relaxed_in": "r²SCAN", "before_relaxation": {"source": "a guess, made by putting other elements into another crystal's structure, and relaxing or resizing it with learned potentials", "space_group": "Cmmm", "cell": {"a": 4.19, "b": 12.606, "c": 3.164}, "sites": [["Rh", "4i", 0, 0.3388, 0], ["Au", "2a", 0, 0, 0], ["Zn", "2c", 0.5, 0, 0.5], ["Zn", "4j", 0, 0.176, 0.5]]}}, "values": {"formation_energy_eV_per_atom": -0.436, "energy_above_hull_meV_per_atom": 0, "cohesive_energy_eV_per_atom": 3.56, "band_gap_eV": 0.0, "states_at_fermi_level_per_eV_per_atom": 0.17, "unenhanced_sommerfeld_coefficient_mJ_per_K2_per_mol_of_atoms": 0.4, "density_g_per_cm3": 11.89, "volume_Å3_per_atom": 13.94, "magnetic_order": "none", "formation_energy_with_spin_orbit_eV_per_atom": -0.44, "band_gap_with_spin_orbit_eV": 0.0, "states_at_fermi_level_with_spin_orbit_per_eV_per_atom": 0.17, "dimensions_of_bonding": 3, "is_polar": false, "nearest_neighbours_Å": {"Rh–Zn": 2.58, "Au–Zn": 2.63}, "neighbours": {"Rh": "8 Zn (2 at 2.58, 2 at 2.59 and 4 at 2.63 Å), 2 Au at 2.93 Å and 4 Rh (2 at 3.07 and 2 at 3.15 Å)", "Au": "8 Zn (4 at 2.63 and 4 at 2.73 Å) and 4 Rh at 2.93 Å", "Zn1": "4 Rh at 2.58 Å, 4 Au at 2.63 Å and 4 Zn at 3.06 Å", "Zn2": "6 Rh (2 at 2.59 and 4 at 2.63 Å), 2 Au at 2.73 Å and 4 Zn (2 at 2.81 and 2 at 3.06 Å)"}, "shortest_distances_of_other_pairs_Å": {"Au–Au": 3.15}, "lowest_mixture_of_other_formulas": [{"formula": "Rh5AuZn6", "space_group": "Immm", "share_of_atoms": 0.5, "formation_energy_eV_per_atom": -0.444, "structure_is_from": "Alexandria"}, {"formula": "RhAuZn2", "space_group": "P4/mmm", "share_of_atoms": 0.5, "formation_energy_eV_per_atom": -0.406, "structure_is_from": "OQMD"}], "energy_above_that_mixture_meV_per_atom": -12}, "notes_on_the_results": {"notes": ["Learned potentials relaxed some other structures of this formula and put them higher, and DFT didn't calculate them, so one may still be lower. The nearest is in space group P4/mmm, and is estimated to lie about 20 meV per atom higher.", "The relaxed crystal is itself among the listed phases, one built by analogy with a form of Rh₂AgZn₃.", "No lower state came from starting with parallel spins."]}, "run_times": {"relaxation_and_ground_state": ["The learned potential PET-MAD, first guess at the structure, which DFT may not use (6 atoms): 9 s on 4 vCPUs (AMD EPYC).", "r²SCAN single point, 5 runs (6 atoms): from 9 s (384 k-points, light settings) to 15 s (384 k-points, spin-polarised, light settings) on 4 vCPUs (AMD EPYC), summing to 63 s.", "r²SCAN relaxation (6 atoms, 432 k-points, 5 steps): 19 s on 4 vCPUs (AMD EPYC).", "r²SCAN relaxation (6 atoms, 1,080 k-points, 4 steps): 8 s on 16 vCPUs (AMD EPYC).", "r²SCAN single point with band energies (6 atoms, 560 k-points, bands at 415 k-points): 7 s on 16 vCPUs (AMD EPYC).", "r²SCAN single point with density of states (6 atoms, 256 k-points, 2,048-point k-mesh for the density of states): 16 s on 4 vCPUs (AMD EPYC).", "r²SCAN+SOC single point with density of states (6 atoms, 256 k-points, 2,048-point k-mesh for the density of states): 20 s on 16 vCPUs (AMD EPYC).", "Together these used 16 vCPU-minutes."]}}